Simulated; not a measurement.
{"formula": "Y5In2Bi", "space_group": "I4/mcm", "property": "magnetic ground state among collinear orders", "method": {"name": "r²SCAN", "program": "dft", "known_error": "On metals with no moment on V to Ni or in an f shell in our tests, it told rightly whether a magnet has a net moment or is an antiferromagnet in 4 of 7, gave moments to 7 of 18 that have no magnetic order, and made weak magnets' moments several times too large. Its competing phases and elements may have used any of our builds. Put on one zero, their energies agreed within 0.13 meV per atom in nine of ten, but about one magnetic run in fifty ended in another state."}, "notes": ["The moments are spins alone, and a site's is that within a sphere whose radius is about 0.4 of its atom's shortest bond.", "A label such as Y1 counts that element's sites, in the structure's order.", "The values with spin–orbit coupling rest on a further run, with no atom moved and the spins started along c. All the others leave it out.", "The polarisation is averaged over about 0.1 eV."], "caution": "Some of these results are doubtful; see the notes after them.", "values": {"magnetic_order": "ferromagnetic", "kind_of_order_is_decided_in_this_method": true, "net_moment_μB_per_formula_unit": 2.12, "magnetisation_T": 0.11, "site_moments_μB": {"Y1": 0.21, "Y2": 0.2, "Bi": -0.05}, "spin_polarisation_at_fermi_level_percent": 70, "with_spin_orbit": {"sizes_of_spin_moments_μB": {"Y": 0.2}, "net_spin_moment_μB_per_formula_unit": 2.08}, "without_it_on_the_same_k_points": {"sizes_of_spin_moments_μB": {"Y": 0.2}, "net_spin_moment_μB_per_formula_unit": 2.07}, "list_of_orders": [{"order": "parallel spins", "energy_meV_per_magnetic_atom": 0}, {"order": "spins opposed in all of the Y2–Y2 pairs at 4.16 Å (0.2 μB on only 4/5 of the Y)", "energy_meV_per_magnetic_atom": 12.7}, {"order": "parallel spins (0.2 μB on only 2/5 of the Y)", "energy_meV_per_magnetic_atom": 12.8}]}, "structure": {"cell": {"a": 8.18, "c": 13.963}, "sites": [["Y", "4c", 0, 0, 0], ["Y", "16l", 0.1591, 0.6591, 0.149], ["In", "8h", 0.3651, 0.8651, 0], ["Bi", "4a", 0, 0, 0.25]], "relaxed_in": "r²SCAN", "starting_structure": "a calculated one from the Alexandria database"}, "ground_state": {"method": "r²SCAN", "program": "dft", "energy_above_hull_meV_per_atom": 38}, "notes_on_the_results": {"notes": ["By their coarse meshes of k-points, the list's energies can be several meV off.", "DFT often gives a metal weak moments that the real one lacks, so this one's may not be real.", "This is the lowest state found from 15 collinear starts. The list's distances and energies, per Y, are from rougher runs with fewer k-points, on the structure relaxed from parallel spins. With the two compared states relaxed and with the full k-points, the best other state lies 10.4 meV per Y higher. The list leaves out further states, from +18.4 up."]}}